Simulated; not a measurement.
{"material": "SrCu2Sn2", "space_group": "C2/m (12)", "method": "Plane-wave PAW DFT in our DFT code, on a perfect, fully ordered crystal, which may really be disordered, or stable only at another pressure or temperature. The main method, r²SCAN, relaxed it at 0 K within its space group, and searched its primitive cell for a lower electronic or magnetic state. Its Fermi surface is in r²SCAN, PBEsol, LAK (the meta-GGA of Lebeda, Aschebrock and Kümmel), HSE06 and r²SCAN with spin–orbit coupling, all from that structure and any moments, with no further search. Spin–orbit coupling is left out unless it's named. The interpolated bands were cut into sheets at a row of energies, for a thermal mean at 295 K, and Chambers's formula was summed over the electrons' semiclassical orbits on them, without magnetic breakdown. Except in any section on phonons, the scattering isn't calculated. Every state is assumed to have either the same mean free path λ or the same relaxation time, whose size then cancels from the weak-field Hall coefficient.", "definitions": "The Hall tensor R is that of E = (R B) × J, and is negative for electrons. Its mean is a third of its trace. The Hall density is 1/|eR|, from that mean, and counts the carriers only for a single round pocket. ρλ is the resistivity times an equal path, and its mean is that of the mean conductivity. The Hall mobility is the size of the mean R over the mean resistivity, so in an anisotropic metal it mixes directions. It's left out where the anisotropy is extreme, or puts it above the mobility for every choice of axes. The ballistic conductance is per area of the named plane. x lies along a, y in the plane of a and b, and z at right angles to both.", "tests": "Our tests, as shares of a Hall tensor's largest component (or of 0.5e-10 m³/C, if that is more), for assumed scattering: in the main method, finer meshes and sheets moved about 4,000 metals' tensors at 0 K by a median 0.3%, about one in 100 by over 10%, and the worst by 56%. Our own sum over the triangles stands in for the orbits where the usual sheets failed, where ρλ differs over tenfold between directions, or where the tensors at 0 and 295 K lie very far apart. In PBEsol, VASP with BoltzTraP2 repeated 131 cells of up to 8 atoms within a median 2.5% for equal paths and 5% for equal times, though a tenth were over about 20% off, and the worst 73%. The finer settings moved the mean transverse magnetoresistance at 100 T nm by a median 0.3% of itself and up to 20%, where it's over 0.001%. HSE06's k-mesh is twice as coarse as the others', and neither it nor the phonons' meshes were tested.", "lab_check": "Our Hall coefficients missed their lab check, which was fixed beforehand for equal paths. In 15 nonmagnetic compounds at room temperature, two of them silicides and none an aluminide, the main method's differed from the measured ones by a median 59%, with one sign wrong, and 5 of 14 elements' signs were wrong too. For equal times the compounds' differed by 57%, with no sign wrong. With the phonons' own scattering they differed by 39%, with no sign wrong, in the 14 that gave a value. Most of the measurements are of films or were read off figures, and three doubtful ones were left out. Other studies of three of our worst misses, which we looked for only afterwards, differ from those used by up to tenfold and lie nearer to ours, so these figures may overstate our errors up to twofold.", "with_the_phonons'_scattering": "Its phonons weren't calculated, so its stability is unchecked too.", "Hall_coefficient_at_295_K_for_assumed_scattering_1e-10_m3_C": {"r²SCAN": {"equal_mean_free_paths": {"xx": 3.3, "xz": 0.785, "yy": 2.37, "zx": 0.469, "zz": 1.08, "mean": 2.25}, "equal_relaxation_times": {"xx": 1.14, "xz": -0.054, "yy": 1.68, "zx": 0.017, "zz": 2.21, "mean": 1.68}}, "PBEsol": {"equal_mean_free_paths": {"xx": 3.2, "xz": 0.823, "yy": 2.48, "zx": 0.537, "zz": 1.02, "mean": 2.23}, "equal_relaxation_times": {"xx": 1.24, "xz": -0.002, "yy": 1.77, "zx": 0.025, "zz": 1.98, "mean": 1.66}}, "LAK": {"equal_mean_free_paths": {"xx": 3.33, "xz": 0.789, "yy": 2.34, "zx": 0.468, "zz": 1.12, "mean": 2.26}, "equal_relaxation_times": {"xx": 1.16, "xz": -0.113, "yy": 1.56, "zx": -0.017, "zz": 2.29, "mean": 1.67}}, "HSE06": {"equal_mean_free_paths": {"xx": 3.57, "xz": 0.794, "yy": 2.32, "zx": 0.412, "zz": 0.876, "mean": 2.26}, "equal_relaxation_times": {"xx": 1.27, "xz": 0.135, "yy": 1.73, "zx": 0.092, "zz": 1.91, "mean": 1.64}}, "r²SCAN with spin–orbit coupling": {"equal_mean_free_paths": {"xx": 3.14, "xz": 0.824, "yy": 2.46, "zx": 0.495, "zz": 0.946, "mean": 2.18}, "equal_relaxation_times": {"xx": 0.957, "xz": -0.004, "yy": 1.14, "zx": 0.048, "zz": 1.98, "mean": 1.36}}}, "its_mean_for_equal_paths": {"sign": "All 5 methods with a value have it positive, though they share that assumption.", "range_across_methods_1e-10_m3_C": 0.08, "as_percent_of_their_mean_size": 3.6}, "from_that_mean": {"r²SCAN": {"sign": "as of holes", "Hall_density_1e22_per_cm3": 2.78, "Hall_density_per_atom": 0.621, "Hall_mobility_for_each_nm_of_path_cm2_V_s": 1.43}, "PBEsol": {"sign": "as of holes", "Hall_density_1e22_per_cm3": 2.79, "Hall_density_per_atom": 0.624, "Hall_mobility_for_each_nm_of_path_cm2_V_s": 1.46}, "LAK": {"sign": "as of holes", "Hall_density_1e22_per_cm3": 2.76, "Hall_density_per_atom": 0.617, "Hall_mobility_for_each_nm_of_path_cm2_V_s": 1.44}, "HSE06": {"sign": "as of holes", "Hall_density_1e22_per_cm3": 2.76, "Hall_density_per_atom": 0.618, "Hall_mobility_for_each_nm_of_path_cm2_V_s": 1.41}, "r²SCAN with spin–orbit coupling": {"sign": "as of holes", "Hall_density_1e22_per_cm3": 2.86, "Hall_density_per_atom": 0.64, "Hall_mobility_for_each_nm_of_path_cm2_V_s": 1.37}}, "by_band_in_r²SCAN_for_equal_paths": {"about": "The bands near the Fermi level, upwards in energy, but for those with next to no part. Two that a screw axis sticks together on a face of the zone count as one.", "bands": [{"percent_of_the_conductivity": 13.8, "part_of_the_mean_Hall_coefficient_1e-10_m3_C": 2.42}, {"percent_of_the_conductivity": 43.0, "part_of_the_mean_Hall_coefficient_1e-10_m3_C": 0.999}, {"percent_of_the_conductivity": 43.2, "part_of_the_mean_Hall_coefficient_1e-10_m3_C": -1.17}]}, "magnetoresistance": {"about": "The rise of the resistivity in a field, in % and to no finer than 0.001, for equal paths. It depends only on the field times the path. A mean is over fields and currents along x, y and z. These values have no lab check.", "transverse_mean": {"r²SCAN": {"100 T nm": 1.2, "1000 T nm": 35.0}, "PBEsol": {"100 T nm": 1.3, "1000 T nm": 36.0}, "LAK": {"100 T nm": 1.2, "1000 T nm": 35.0}, "HSE06": {"100 T nm": 1.2, "1000 T nm": 35.0}, "r²SCAN with spin–orbit coupling": {"100 T nm": 1.1, "1000 T nm": 35.0}}, "longitudinal_mean": {"r²SCAN": {"100 T nm": 0.54, "1000 T nm": 15.0}, "PBEsol": {"100 T nm": 0.56, "1000 T nm": 15.0}, "LAK": {"100 T nm": 0.54, "1000 T nm": 14.0}, "HSE06": {"100 T nm": 0.51, "1000 T nm": 14.0}, "r²SCAN with spin–orbit coupling": {"100 T nm": 0.44, "1000 T nm": 14.0}}, "in_r²SCAN_at_100_T_nm": {"field along x": {"current along x": 0.4, "current along y": 0.47, "current along z": 1.3}, "field along y": {"current along x": 1.5, "current along y": 0.34, "current along z": 2.2}, "field along z": {"current along x": 1.3, "current along y": 0.66, "current along z": 0.87}}}, "Fermi_surface": {"r²SCAN": {"rho_lambda_1e-16_ohm_m2": {"xx": 13.8, "xz": 0.809, "yy": 15.0, "zx": 0.809, "zz": 19.3, "mean": 15.7}, "mean_speed_1e5_m_s": 7.81, "ballistic_conductance_1e15_S_m2": {"(001)": 0.42, "(100)": 0.491, "(010)": 0.479, "(110)": 0.495, "(101)": 0.429, "(011)": 0.453, "(111)": 0.453}}, "PBEsol": {"rho_lambda_1e-16_ohm_m2": {"xx": 13.7, "xz": 0.653, "yy": 14.6, "zx": 0.653, "zz": 18.3, "mean": 15.3}, "mean_speed_1e5_m_s": 7.47, "ballistic_conductance_1e15_S_m2": {"(001)": 0.438, "(100)": 0.5, "(010)": 0.492, "(110)": 0.508, "(101)": 0.448, "(011)": 0.471, "(111)": 0.471}}, "LAK": {"rho_lambda_1e-16_ohm_m2": {"xx": 13.6, "xz": 0.743, "yy": 15.1, "zx": 0.743, "zz": 19.4, "mean": 15.7}, "mean_speed_1e5_m_s": 7.94, "ballistic_conductance_1e15_S_m2": {"(001)": 0.418, "(100)": 0.496, "(010)": 0.475, "(110)": 0.495, "(101)": 0.43, "(011)": 0.452, "(111)": 0.452}}, "HSE06": {"rho_lambda_1e-16_ohm_m2": {"xx": 13.6, "xz": 0.712, "yy": 14.9, "zx": 0.712, "zz": 21.5, "mean": 16.0}, "mean_speed_1e5_m_s": 8.82, "ballistic_conductance_1e15_S_m2": {"(001)": 0.39, "(100)": 0.493, "(010)": 0.476, "(110)": 0.493, "(101)": 0.406, "(011)": 0.44, "(111)": 0.439}}, "r²SCAN with spin–orbit coupling": {"rho_lambda_1e-16_ohm_m2": {"xx": 14.1, "xz": 0.84, "yy": 15.1, "zx": 0.84, "zz": 19.8, "mean": 16.0}, "mean_speed_1e5_m_s": 7.67, "ballistic_conductance_1e15_S_m2": {"(001)": 0.412, "(100)": 0.482, "(010)": 0.475, "(110)": 0.49, "(101)": 0.419, "(011)": 0.448, "(111)": 0.446}}}, "at_0_K": {"Hall_coefficient_1e-10_m3_C": {"r²SCAN": {"equal_mean_free_paths": {"xx": 3.3, "xz": 0.789, "yy": 2.37, "zx": 0.473, "zz": 1.07, "mean": 2.25}, "equal_relaxation_times": {"xx": 1.15, "xz": -0.049, "yy": 1.69, "zx": 0.019, "zz": 2.2, "mean": 1.68}}}, "largest_change_of_a_component_with_finer_meshes_and_sheets_in_r²SCAN": {"equal_mean_free_paths": {"1e-10_m3_C": 0.004, "percent_of_the_largest_component": 0.1}, "equal_relaxation_times": {"1e-10_m3_C": 0.002, "percent_of_the_largest_component": 0.1}}}, "copper_calculated_likewise": {"Hall_coefficient_at_295_K_1e-10_m3_C": {"with_the_phonons'_scattering": {"r²SCAN": -0.399, "PBEsol": -0.389, "RPBE": -0.477}, "equal_mean_free_paths": {"r²SCAN": -0.357, "PBEsol": -0.358, "LAK": -0.35, "HSE06": -0.375}, "equal_relaxation_times": {"r²SCAN": -0.452, "PBEsol": -0.453, "LAK": -0.444, "HSE06": -0.472}}, "transverse_magnetoresistance_at_100_T_nm_percent": {"r²SCAN": 0.027, "PBEsol": 0.027, "LAK": 0.027, "HSE06": 0.028}}, "structure_in_r²SCAN": {"conventional_cell": {"lengths_A": [11.269, 4.3116, 4.8387], "angles_deg": [90.0, 108.09, 90.0]}, "primitive_vectors_A": [[5.6345, -2.1558, 0.0], [5.6345, 2.1558, 0.0], [-1.5022, 0.0, 4.5997]], "fractional_sites": [["Sr", 0.0, 0.0, 0.0], ["Cu", 0.2588, 0.2588, 0.8612], ["Cu", 0.7412, 0.7412, 0.1388], ["Sn", 0.3536, 0.3536, 0.4261], ["Sn", 0.6464, 0.6464, 0.5739]]}, "run_times": ["r²SCAN relaxation of the crystal, with a search for lower electronic states, in our DFT code (5 atoms): 258 s on 16 vCPUs (AMD EPYC).", "r²SCAN Fermi sheets at 295 K, with their orbits in a magnetic field, in our DFT code (5 atoms): 156 s on 16 vCPUs (AMD EPYC).", "r²SCAN Fermi sheets at 0 K, with their orbits in a magnetic field, in our DFT code, 2 runs (5 atoms): 79 to 156 s each on 16 vCPUs (Intel Xeon).", "PBEsol Fermi sheets at 295 K, with their orbits in a magnetic field, in our DFT code (5 atoms): 90 s on 16 vCPUs (AMD EPYC).", "LAK Fermi sheets at 295 K, with their orbits in a magnetic field, in our DFT code (5 atoms): 110 s on 16 vCPUs (AMD EPYC).", "HSE06 Fermi sheets at 295 K, with their orbits in a magnetic field, in our DFT code (5 atoms): 442 s on 16 vCPUs (Intel Xeon).", "r²SCAN with spin–orbit coupling Fermi sheets at 295 K, with their orbits in a magnetic field, in our DFT code (5 atoms): 445 s on 16 vCPUs (Intel Xeon)."]}